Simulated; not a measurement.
{"formula": "Li2PdP2O7", "space_group": "Imma", "property": "lattice thermal conductivity", "of": {"temperature_K": 300}, "method": {"name": "the phonons' Boltzmann equation with three-phonon, four-phonon and isotope scattering, and wave-like tunnelling between branches, on forces from r²SCAN", "program": "The DFT code, phono3py 4.13 and FourPhonon 1.3, with our own scripts for the force constants", "known_error": "In our test of r²SCAN near 300 K on 44 crystals that are bonded in three dimensions, it lay typically 13% above single crystals' measured values and 50% above polycrystals', and one in ten was off by a factor of 2."}, "notes": ["The crystal is taken as perfectly ordered, and any mixing of its elements on one kind of site, as in a solid solution, would usually lower the conductivity, and greatly if their masses differ widely.", "The conductivity is a mean over directions, for the perfect lattice as it is at 0 K, whether or not that survives to this temperature.", "The force constants were fitted to the forces in 58 randomly displaced supercells, with Born charges found by perturbation theory with r²SCAN.", "The strongest bonds set the cubic forces' share, which says little of a loosely held atom.", "The carriers' medians are weighted by the heat that each mode carries, and that of the free path needn't be the product of the other two. These medians follow whichever modes still carry the heat, so more scattering can raise them.", "Branches are counted from the lowest at each wavevector.", "The phonons' mesh has 294 wavevectors, and a listed mode's share of the heat is that of all its equivalent wavevectors together. The modes nearest Γ also stand for the longer waves that the mesh misses, so their shares, and those of the lowest frequencies, depend on the mesh.", "Tunnelling between branches is in the conductivity, and is left out of the shares of the heat and of the medians.", "An element's sites are numbered in the order in which the structure lists them.", "Wavevectors q are in the reciprocal axes of the conventional cell. After ≡ comes the shortest equivalent one.", "The remaining notes are on the crystal's structure and ground state.", "In our tests on compounds of Rh, Ir, Pd, Pt or Au with oxygen or a halogen, the gap in r²SCAN was typically 30 to 50% narrower than HSE06's, which may itself be too wide."], "structure": {"cell": {"a": 6.389, "b": 13.036, "c": 7.177}, "sites": [["Li", "8g", 0.25, 0.0212, 0.25], ["Pd", "4c", 0.25, 0.25, 0.25], ["P", "8h", 0, 0.1399, 0.5549], ["O", "4e", 0, 0.25, 0.6554], ["O", "8h", 0, 0.0585, 0.7018], ["O", "16j", 0.2003, 0.1352, 0.4351]], "relaxed_in": "r²SCAN", "starting_structure": "a calculated one from the Materials Project"}, "values": {"conductivity_W_per_m_K": 5.0, "conductivity_by_axis_W_per_m_K": {"a": 4.6, "b": 7.0, "c": 3.5}, "isotopically_pure_conductivity_W_per_m_K": 5.1, "conductivity_in_100_nm_grains_W_per_m_K": 3.5, "conductivity_by_axis_within_one_100_nm_grain_W_per_m_K": {"a": 3.2, "b": 5.0, "c": 2.2}, "frequency_below_which_heat_is_carried_in_100_nm_grains_cm-1": {"50%": 65, "90%": 224}, "percent_of_heat_by_the_lowest_three_branches_in_100_nm_grains": 60, "lattice_thermal_diffusivity_mm2_per_s": 2.3, "isochoric_heat_capacity_MJ_per_m3_K": 2.16, "heat_carriers": {"median_free_path_nm": 34, "median_speed_km_per_s": 2.4, "median_lifetime_ps": 12, "percent_of_heat_capacity_that_carries_half_the_heat": 1.1}, "frequency_below_which_heat_is_carried_cm-1": {"50%": 56, "90%": 176}, "percent_of_heat_by_frequency_cm-1": {"0 to 50": 43, "50 to 100": 34, "100 to 150": 9, "150 to 200": 5, "200 to 250": 2, "250 to 300": 2, "over 300": 4}, "percent_of_heat_by_branch": {"1": 28, "2": 17, "3": 26, "4": 3, "5": 4, "6": 4, "7 to 72": 19}, "modes_that_carry_the_most_heat": [{"branch": 3, "at": "q = (0, 1/3, 0)", "equivalent_wavevectors": 2, "frequency_cm-1": 57, "speed_km_per_s": 6.1, "lifetime_ps": 18, "percent_of_heat": 3.0}, {"branch": 3, "at": "q = (0, 0, 1/7)", "equivalent_wavevectors": 2, "frequency_cm-1": 21, "speed_km_per_s": 3.0, "lifetime_ps": 100, "percent_of_heat": 2.8}, {"branch": 3, "at": "q = (1/7, 1/3, 1/7)", "equivalent_wavevectors": 8, "frequency_cm-1": 62, "speed_km_per_s": 4.9, "lifetime_ps": 9.3, "percent_of_heat": 2.6}, {"branch": 2, "at": "q = (1/7, 1/3, 1/7)", "equivalent_wavevectors": 8, "frequency_cm-1": 41, "speed_km_per_s": 2.7, "lifetime_ps": 27, "percent_of_heat": 2.4}, {"branch": 3, "at": "q = (0, 1/3, 1/7)", "equivalent_wavevectors": 4, "frequency_cm-1": 60, "speed_km_per_s": 5.4, "lifetime_ps": 12, "percent_of_heat": 2.3}, {"branch": 1, "at": "q = (0, 1/3, 0)", "equivalent_wavevectors": 2, "frequency_cm-1": 19, "speed_km_per_s": 2.3, "lifetime_ps": 97, "percent_of_heat": 2.3}, {"branch": 1, "at": "q = (1/7, 1/3, 0)", "equivalent_wavevectors": 4, "frequency_cm-1": 29, "speed_km_per_s": 2.6, "lifetime_ps": 49, "percent_of_heat": 2.2}, {"branch": 1, "at": "q = (1/7, 0, 0)", "equivalent_wavevectors": 2, "frequency_cm-1": 16, "speed_km_per_s": 2.4, "lifetime_ps": 100, "percent_of_heat": 2.1}], "heat_capacity_weighted_anharmonic_linewidth_percent_of_frequency": 1.7, "cubic_forces_at_classical_thermal_displacements_percent_of_harmonic": 14, "four_phonon_percent_of_heat_carrying_phonons_scattering": 14, "tunnelling_percent_of_conductivity": 7}, "ground_state": {"method": "r²SCAN", "program": "dft", "energy_above_hull_meV_per_atom": 7, "magnetic_order": "none"}, "notes_on_the_results": {"notes": ["The conductivity would be 19% higher without four-phonon scattering, and unchanged in the relaxation-time approximation.", "Our own correction for the longest sound waves, which phono3py's mesh samples poorly, gives 13% of the conductivity.", "The grains' walls are taken to scatter every phonon. The conductivity in grains includes 0.34 W/(m K) of tunnelling, which was calculated again with the walls' scattering added to the modes' widths. The values by axis within one grain include tunnelling.", "Tunnelling isn't calculated again for the mean values without four-phonon scattering and with one isotope of each element, but is held at 0.34 W/(m K).", "By the fitted force constants, the lowest optical mode at Γ is 79 cm⁻¹, with 60% of its kinetic energy on Pd and 33% on O (18% on O3 and 10% on O2); and the lowest mode of the waves that double the cell, at the zone-boundary point q = (0, 0, 1) ≡ (0, 1, 0), is 47 cm⁻¹, with 44% of its kinetic energy on Pd, 40% on O (23% on O3 and 12% on O2) and 14% on Li. A mode can be low because its atoms are heavy, so these shares needn't show which atom is held most loosely.", "A separate calculation of its harmonic spectrum, by frozen waves, found no imaginary mode at its own wavevectors.", "The remaining notes are on the crystal's structure and ground state.", "The crystal lies 7 meV per atom above another structure of this formula, one built by analogy with a form of Na₂PdP₂O₇, in space group Imma too but with its atoms arranged differently."]}, "run_times": {"this_property": ["Drawing of randomly displaced supercells: 2 s on 4 vCPUs (Intel Xeon).", "r²SCAN single point, 62 runs: from 10 s (72 atoms, 6 k-points) to 83 s (120 atoms, 12 k-points) on 16 vCPUs (Intel Xeon), summing to 31 min.", "r²SCAN DFPT permittivity and Born charges with their ground state (24 atoms, 75 k-points, further k-points of its own for the field's response): 46 s on 16 vCPUs (Intel Xeon).", "phono3py and FourPhonon, phonon Boltzmann transport with three-phonon scattering and randomly sampled four-phonon processes, after a fit of force constants to given forces (24 atoms, 294 three-phonon q-points): 6.0 min on 16 vCPUs (AMD EPYC).", "Together these used 10 vCPU-hours."]}}